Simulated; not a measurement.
{"title": "Selective deposition: binding and first reactions of H₂ [hydrogen] on bare W(110)", "notation": "A star marks what is bound to the surface.", "series": [{"series": "Selective deposition: H₂ [hydrogen] on each surface", "what_changes": "the surface"}, {"series": "Selective deposition: each co-reactant on bare W(110)", "what_changes": "the co-reactant"}], "method": {"slab": "The slab was cut from the bulk crystal, with 4 atomic layers. The lowest 2 are held at the bulk's places. For this record DFT relaxed all but the 32 held atoms of the slab's 64 (W₆₄), in a periodic cell of 10.95 by 10.95 Å at 109° (1.13 nm²) that is 22.5 Å high.", "dft": "Plane-wave PAW DFT, with a cutoff of 510 eV (around which the plane waves fade out), a 3×3 mesh of k-points centred on Γ, Gaussian smearing of 0.2 eV and a dipole correction. Each gas is one molecule in a box, at the same cutoff. Structures were converged on r²SCAN+rVV10's own forces, to 0.03 eV/Å unless a doubt says otherwise, by our optimiser, in which a learned potential only chooses the next point. Each energy is then a single point with a search for lower electronic states, magnetic ones included. The values in optB88-vdW, rev-vdW-DF2 and RPBE are such single points on r²SCAN+rVV10's structures, and not those methods' own minima or saddles. RPBE has no dispersion term, so can put a state that dispersion binds, as it does a large adsorbed molecule, far too high.", "search_for_poses": "Poses of the whole molecule were proposed by the learned potential PET-MAD-S 1.6.0 and another learned potential, from 208 starts and by brief heating. DFT relaxed 6 of the lowest. The bound state is the lowest that stayed whole, of those and of the reactions' own starts, and a lower one may exist.", "search_for_reactions": "The sorts of reaction were chosen by rule, from the molecule's groups and the face's sites. Each was searched with the potential PET-MAD (PET-MAD-S 1.6, learned from r²SCAN without spin), with D3(BJ) added, from many docked starts at a few sites of each kind and from the lowest poses, by climbing from half-made bonds and by driving them. DFT followed the likeliest paths of the likeliest sorts, going by their tops and by how firmly their products are held. A product is its own path's, and a lower one may lie at another site. A saddle has a negative curvature in DFT, and was followed down on both sides. No barrier was searched for between the gas, the bound state and a path's own start. A lower path, or another reaction altogether, may exist.", "warnings": "The optimiser's points go through the program's interface for dynamics, which can warn of a trajectory's energy whenever the search jumps to an unrelated structure. A real change of electronic state at a given structure shows against its single point, and is then listed as a doubt.", "states": "All of these are r²SCAN+rVV10's, unless a key names another method. An atom's number is its place in the cell, and a bonded neighbour is any atom within about 1.3 times the sum of the covalent radii, which at a saddle can be a mere contact. Energies count from the surface before the step, with any arriving gas far away. An imaginary wavenumber is from DFT's curvature along a direction that the optimiser's model gave, so its size is a lower limit. Where a molecule has no bound empty level, its LUMO is a state of its box. A d band's centre is taken from 10 eV below the Fermi level to 5 eV above. The dipole is the whole cell's, and is positive where its positive end is on top. Lists of vibrations hold the other atoms still, and so can give a smaller imaginary one. Positions are those of the molecule and the atoms that hold it, with the vacuum along +z."}, "known_errors": ["This method's transition states missed our check against measurements: r²SCAN+rVV10 put 18 of 19, mostly of small molecules on silicon and metals, lower against the gas than experiments do, and was off by 0.38 eV on average (76% of their mean size, or 3.7 decades in a rate at 250 °C), and rev-vdW-DF2 by 0.30 eV (59%). A second check judged r²SCAN+rVV10's mean errors by pass marks that we fixed beforehand. Its measurements are mostly of small molecules, and its desorptions mostly of weakly bound ones, near 200 K. The 55 free-energy barriers to desorption from metals were 22% off, mostly too high, which passes, but is no better than guessing one value for all (rev-vdW-DF2 was 30% off, mostly too low, and misses). Without Au and Ag r²SCAN+rVV10's error is 32%, which would miss. The 31 on bare oxides and graphite were 18% off, which passes (rev-vdW-DF2 was 29% off, and misses). The 20 prefactors of desorption were 1.5 decades off, mostly too high, which only just passes, but is no better than guessing one value for all. The 16 free-energy barriers to a first reaction on metals were 26% off, mostly too low, which misses (rev-vdW-DF2 was 26% off, mostly too low, and misses). The 14 free-energy barriers to a layer's decomposition on metals were 51% off, mostly too high, which misses, and is no better than guessing one value for all (rev-vdW-DF2 was 50% off, and misses). The worst was four times too high, in a perfect layer that left its fragments no free site, and 3 more layers gave no value. The 10 chances that a precursor reacts at a collision were 4.2 decades off, too high in 8, which misses, and is no better than guessing one value for all (rev-vdW-DF2 was 4.0 decades off, too high in 8, and misses). About half of those references are our estimates from the dose that saturates a face, whereas the calculation is for its best site. The 12 chances that H₂ or CH₄ reacts at a collision with a metal were 1.6 decades off, too high in 12, which passes (rev-vdW-DF2 was 1.0 decades off, too high in 10, and passes). The 43 full layers' densities were 27% off, which misses. On metals the outcome was right for 42 of 43 molecules that react on heating, and 18 of 27 that leave whole, which misses. Another 5 of its slowest cases hadn't ended. No rate was checked for a precursor of Mo, Ru or Hf, on a native oxide, or for any precursor on a layer.", "In r²SCAN+rVV10, 39 bound states moved by 0.02 eV on average (1% of the binding), and by 0.2 eV at most. The tops of 34 fastest reactions moved by 0.11 eV (11% of the barrier): four were lower by 0.1 to 0.5 eV, and three were higher, the worst by 0.8 and 1.2 eV. Once a slower reaction's top fell by 0.5 eV, which made it the fastest. Both searches share their potentials and their rules for sites, so they can miss the same path.", "Outside the rates, energies are electronic ones, extrapolated to no smearing, with no zero-point, thermal or entropy terms and no spin–orbit coupling. They hold for this slab and coverage, and the slab's size wasn't varied for this case.", "The face is one ideal slab, without steps, defects or impurities other than any that its description names, and it carries one such molecule in each cell.", "These are calculated steps on ideal slabs, and no forecast of whether or where a film grows, even where the methods agree. A rule that we built on such steps called 22 of 50 published cases of selective deposition rightly (44%), where always saying “no selectivity” gets 25."], "doubts": ["Some of these results are doubtful; see the notes after them."], "binding": {"value": {"quantity": "adsorption energy, which is negative where it binds. With its sign turned it's the barrier to desorption, if none lies in the way of adsorption", "eV": {"r²SCAN+rVV10": -0.57, "optB88-vdW": -0.35, "rev-vdW-DF2": -0.42, "RPBE": -0.23}, "agreement": "The slab's 3 methods with dispersion agree on the sign, and span 0.22 eV, or 39% of r²SCAN+rVV10's value. RPBE, without dispersion, has the same sign as r²SCAN+rVV10."}, "relaxed_poses_above_the_lowest_in_r²SCAN+rVV10_eV": "0.00 (it reacted), 0.08 (it reacted), 0.97, 0.97, 1.49, 1.49. These are the relaxations' own energies, before any search for a lower magnetic state.", "held_by": "2 bonds between its H and the face's W", "shortest_distances_Å": {"its H to the face's W": 1.87}, "its_most_stretched_bond": "H–H, by 21%", "states": {"the surface alone": {"bonded_neighbours_Å": {"W50": "10 W at 2.68 to 3.16"}, "bader_charges_e": {"W50": -0.06}, "work_function_eV": 4.99, "d_band_centres_from_the_fermi_level_eV": {"W50": -0.2}, "dipole_e_Å": 0.06}, "the free molecule": {"bonded_neighbours_Å": {"H65": "H66 0.74", "H66": "H65 0.74"}, "bader_charges_e": {"H65": 0.0, "H66": 0.0}, "homo_lumo_gap_eV": {"r²SCAN+rVV10": 10.91}}, "the bound molecule": {"bonded_neighbours_Å": {"W50": "H66 1.87, H65 1.87, 10 W at 2.74 to 3.17", "H65": "H66 0.89, W50 1.87", "H66": "H65 0.89, W50 1.87"}, "bader_charges_e": {"W50": 0.12, "H65": -0.09, "H66": -0.09, "sum over the atoms from the gas": -0.18}, "work_function_eV": 4.82, "dipole_e_Å": 0.16}}, "vibrations": {"method": "r²SCAN+rVV10, harmonic, with imaginary wavenumbers written as negative", "moving_atoms": "H2", "zero_point_energy_less_the_reactants_eV": 0.08, "wavenumbers_per_cm": [2329, 1702, 910, 309, 242, 237]}, "positions_Å": "W50 2.74 7.74 12.70; H65 3.11 7.52 14.52; H66 2.35 7.99 14.51"}, "reactions": [{"sort": "scission of its H–H bond", "equation": "H₂ → H* + H*", "reacting_bonds": {"where_the_path's_search_began": "with the molecule's H brought to a W atom bonded to ten W, and its H to a W atom bonded to ten W", "bonds_to_break": ["H65–H66"], "pairs_that_the_search_drew_together": ["H66–W50", "H65–W49"]}, "outcome": "One saddle was found on the path.", "values": [{"quantity": "barrier, from the bound molecule to the highest saddle", "eV": {"r²SCAN+rVV10": 0.03, "optB88-vdW": 0.05, "rev-vdW-DF2": 0.04, "RPBE": 0.04}, "agreement": "The slab's 3 methods with dispersion span 0.02 eV."}, {"quantity": "energy of the highest saddle, from the reactants apart", "eV": {"r²SCAN+rVV10": -0.55, "optB88-vdW": -0.3, "rev-vdW-DF2": -0.38, "RPBE": -0.19}, "agreement": "The slab's 3 methods with dispersion agree on the sign, and span 0.25 eV, or 45% of r²SCAN+rVV10's value. RPBE, without dispersion, has the same sign as r²SCAN+rVV10."}, {"quantity": "reaction energy with all the products on the surface, from the reactants apart", "eV": {"r²SCAN+rVV10": -1.77, "optB88-vdW": -1.34, "rev-vdW-DF2": -1.44, "RPBE": -1.22}, "agreement": "The slab's 3 methods with dispersion agree on the sign, and span 0.43 eV, or 24% of r²SCAN+rVV10's value. RPBE, without dispersion, has the same sign as r²SCAN+rVV10."}], "notes": ["In the potential, 4 of the 33 paths that were found reached the product with no saddle."], "states": [{"state": "the path's start", "is": "a minimum", "energy_eV": -0.57, "lengths_Å": {"H65–H66": 0.89, "H66–W50": 1.86, "H65–W49": 3.05}, "bonded_neighbours_Å": {"W49": "10 W at 2.68 to 3.17", "W50": "H65 1.86, H66 1.86, 10 W at 2.74 to 3.17", "H65": "H66 0.89, W50 1.86", "H66": "H65 0.89, W50 1.86"}, "bader_charges_e": {"W49": -0.03, "W50": 0.12, "H65": -0.09, "H66": -0.09, "sum over the atoms from the gas": -0.18}, "work_function_eV": 4.82, "dipole_e_Å": 0.16, "other_bonds_since_the_reactants": "W50–H65 formed"}, {"state": "the saddle", "is": "a saddle", "energy_eV": -0.55, "lengths_Å": {"H65–H66": 1.04, "H66–W50": 1.8, "H65–W49": 2.45}, "imaginary_wavenumber_per_cm": 624, "bonded_neighbours_Å": {"W49": "10 W at 2.68 to 3.17", "W50": "H66 1.80, H65 1.82, 10 W at 2.73 to 3.18", "H65": "W50 1.82", "H66": "W50 1.80"}, "bader_charges_e": {"W49": 0.02, "W50": 0.18, "H65": -0.15, "H66": -0.17, "sum over the atoms from the gas": -0.32}, "work_function_eV": 4.88, "dipole_e_Å": 0.13}, {"state": "the path's end", "is": "a minimum", "energy_eV": -1.77, "lengths_Å": {"H65–H66": 2.76, "H66–W50": 1.9, "H65–W49": 1.91}, "bonded_neighbours_Å": {"W49": "H65 1.91, 10 W at 2.68 to 3.16", "W50": "H66 1.90, H65 2.03, 10 W at 2.70 to 3.17", "H65": "W49 1.91, W50 2.03, W61 2.04", "H66": "W50 1.90, W51 2.04, W62 2.05"}, "bader_charges_e": {"W49": 0.14, "W50": 0.27, "H65": -0.49, "H66": -0.49, "sum over the atoms from the gas": -0.98}, "work_function_eV": 4.94, "dipole_e_Å": 0.08, "other_bonds_since_the_reactants": "W50–H65, W51–H66, W61–H65 and W62–H66 formed"}], "vibrations_at_its_top": {"method": "r²SCAN+rVV10, harmonic, with imaginary wavenumbers written as negative", "moving_atoms": "H2", "zero_point_energy_less_the_reactants_eV": 0.02, "wavenumbers_per_cm": [1831, 1733, 486, 348, 276, -630]}, "positions_Å": {"the saddle": "W49 3.66 5.17 12.65; W50 2.71 7.73 12.71; H65 3.09 6.90 14.29; H66 2.58 7.78 14.51", "the path's end": "W49 3.67 5.16 12.65; W50 2.74 7.75 12.68; W51 1.81 10.33 12.66; W61 0.90 5.16 12.66; W62 -0.04 7.77 12.66; H65 2.39 6.05 13.74; H66 1.46 8.65 13.75"}}], "rates": {"about": "Rates are by transition-state theory, from each named method's energies on r²SCAN+rVV10's structures, with a value for each temperature. The spread is the range of the methods' logarithms. rev-vdW-DF2 and optB88-vdW are close kin, so their agreement shows little. Gases are ideal, with their translation, rigid rotation, symmetry number and spin. Calculated vibrations are r²SCAN+rVV10's harmonic ones, of the whole molecule and of the surface's light atoms that it engages. A small imaginary one counts as real, and any under 50 cm⁻¹ is raised to that. Every site is taken to cover 0.2 nm², to match the calculated one, to ignore its neighbours and to trap each molecule that strikes it while it's empty. Desorption follows from that by detailed balance. “At once” marks a constant over kT/h, about 10¹³ s⁻¹, where this theory fails and no spread is given. A reaction's rate is how fast an unreacted site is converted for good, if that were its only reaction. A product can fall back until its by-product leaves, or until a further step uses it up, which is assumed to take a second. Only the time that a site spends unreacted is counted, so a rate can exceed that step's. An H atom that splits off an arriving molecule on a metal is assumed not to return. The rate includes the wait for a molecule, so it can't exceed the collisions, and methods that all reach that limit may still differ on the barrier. Tunnelling, other conformers and a weakly bound molecule's free gliding are left out, so the spread isn't the whole error. These are single steps on an ideal face, and not rates of growth.", "celsius": [150, 250, 350, 450], "gas_pressure_Pa": 10, "log10_collisions_with_a_site_per_second": [5.3, 5.2, 5.2, 5.1], "the_whole_molecule": {"vibrations": "calculated", "entropy_of_adsorption_J_per_mol_K_at_250_C_and_1_bar": -110, "desorption": {"log10_prefactor_per_second_at_250_C": 14.7, "arrhenius_activation_energy_eV_at_250_C": {"r²SCAN+rVV10": 0.52, "rev-vdW-DF2": 0.37, "optB88-vdW": 0.3}, "log10_rate_constant_per_second": {"r²SCAN+rVV10": [8.5, 9.7, 10.5, 11.1], "rev-vdW-DF2": [10.3, 11.1, 11.7, 12.1], "optB88-vdW": [11.1, 11.8, 12.3, 12.6], "spread": [2.6, 2.1, 1.8, 1.5]}}, "log10_share_of_sites_taken_if_it_did_not_react": {"r²SCAN+rVV10": [-3.2, -4.5, -5.3, -5.9], "rev-vdW-DF2": [-5.0, -5.9, -6.5, -7.0], "optB88-vdW": [-5.9, -6.6, -7.1, -7.5], "spread": [2.7, 2.1, 1.8, 1.6]}}, "reactions": [{"equation": "H₂ → H* + H*", "note": "By r²SCAN+rVV10 at 350 °C its H could return within a second, so its rate holds only if that H is carried off.", "vibrations": "calculated", "over_its_transition_state_from_the_bound_molecule": {"log10_rate_constant_per_second": {"r²SCAN+rVV10": ["at once", "at once", 13.1, 13.1], "rev-vdW-DF2": ["at once", 13.0, 13.0, 13.0], "optB88-vdW": [12.8, 12.9, 12.9, 12.9], "spread": [null, null, 0.2, 0.2]}}, "log10_reverse_rate_constant_per_second": {"r²SCAN+rVV10": [-0.4, 2.4, 4.2, 5.6], "rev-vdW-DF2": [1.5, 3.9, 5.6, 6.7], "optB88-vdW": [1.8, 4.1, 5.7, 6.9], "spread": [2.2, 1.7, 1.5, 1.3]}, "log10_chance_that_a_colliding_molecule_reacts_before_it_leaves": {"r²SCAN+rVV10": [0.0, 0.0, 0.0, 0.0], "rev-vdW-DF2": [0.0, 0.0, 0.0, -0.1], "optB88-vdW": [0.0, 0.0, -0.1, -0.2], "spread": [0.0, 0.0, 0.1, 0.2]}, "log10_rate_per_site_per_second": {"r²SCAN+rVV10": [5.3, 5.2, 5.2, 5.1], "rev-vdW-DF2": [5.3, 5.2, 5.1, 5.1], "optB88-vdW": [5.2, 5.2, 5.1, 5.0], "spread": [0.1, 0.0, 0.1, 0.1]}}]}, "notes_on_the_results": {"doubts": ["The bound molecule has a bond far longer than in the gas (H–H, by 21%), so it's only loosely called whole."]}, "run_times": ["placing of the adsorbate's starts, by geometry alone: 1 s on 4 vCPUs (AMD EPYC).", "relaxations with a learned potential, and not DFT, 2 runs (66 atoms): 1 to 19 s each on one shared H100.", "anneals by molecular dynamics, and relaxations with a learned potential, and not DFT, 2 runs (66 atoms): 33 to 57 s each on one shared H100.", "search for poses with the learned potential PET-MAD-S 1.6.0 and D3 (66 atoms): 254 s on 16 vCPUs (AMD EPYC).", "r²SCAN+rVV10 relaxation, with the learned potential PET-MAD choosing the steps, 8 runs (64 to 66 atoms): 78 to 261 s each on 16 vCPUs (AMD EPYC).", "r²SCAN+rVV10 single point, with a search for lower electronic states, 6 runs (64 to 66 atoms): 409 to 486 s each on 16 vCPUs (AMD EPYC).", "r²SCAN+rVV10 relaxation of a molecule in the DFT code, with the learned potential PET-MAD choosing the steps (2 atoms): 15 s on 8 vCPUs (AMD EPYC).", "r²SCAN+rVV10 single point of a molecule in the DFT code, with a search for lower electronic states (2 atoms): 15 s on 8 vCPUs (AMD EPYC).", "search for the step's paths with the learned potential PET-MAD and D3(BJ) (66 atoms): 997 s on 16 vCPUs (AMD EPYC).", "r²SCAN+rVV10 search for saddles and their ends in the DFT code, with the learned potential PET-MAD choosing the steps (66 atoms): 4,640 s on 16 vCPUs (AMD EPYC).", "rev-vdW-DF2 single point of a molecule in the DFT code, with a search for lower electronic states (2 atoms): 9 s on 8 vCPUs (AMD EPYC).", "optB88-vdW single point of a molecule in the DFT code, with a search for lower electronic states (2 atoms): 10 s on 8 vCPUs (AMD EPYC).", "RPBE single point of a molecule in the DFT code, with a search for lower electronic states (2 atoms): 5 s on 8 vCPUs (AMD EPYC).", "rev-vdW-DF2 single point, with a search for lower electronic states, 2 runs (64 to 66 atoms): 208 to 245 s each on 16 vCPUs (AMD EPYC).", "optB88-vdW single point, with a search for lower electronic states, 2 runs (64 to 66 atoms): 199 to 215 s each on 16 vCPUs (AMD EPYC).", "RPBE single point, with a search for lower electronic states, 2 runs (64 to 66 atoms): 192 to 239 s each on 16 vCPUs (AMD EPYC).", "rev-vdW-DF2 single points on 3 structures in the DFT code, with a search for lower electronic states (66 atoms): 612 s on 16 vCPUs (AMD EPYC).", "optB88-vdW single points on 3 structures in the DFT code, with a search for lower electronic states (66 atoms): 582 s on 16 vCPUs (AMD EPYC).", "RPBE single points on 3 structures in the DFT code, with a search for lower electronic states (66 atoms): 565 s on 16 vCPUs (AMD EPYC).", "r²SCAN+rVV10 force constants by finite differences in the DFT code, 3 runs (66 atoms): 315 to 345 s each on 16 vCPUs (AMD EPYC).", "r²SCAN+rVV10 force constants by finite differences in the DFT code (2 atoms): 29 s on 8 vCPUs (AMD EPYC)."]}